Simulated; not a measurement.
{"formula": "K2TaNbO6", "space_group": "P4mm", "property": "effective masses", "method": {"name": "r²SCAN without spin–orbit coupling or phonons, as the bare bands' conductivity masses, averaged over each edge's carriers at 300 K", "program": "The DFT code and BoltzTraP2 26.3.1", "known_error": "In our tests against HSE06 with spin–orbit coupling, r²SCAN's mean masses were 8% off for the electrons of 12 semiconductors and 13% off for the holes of nine, which were mostly too light."}, "notes": ["A carrier's mass is the harmonic mean over directions.", "The distance to the next band is the least at one k-point, among the states within 0.1 eV of the edge.", "Spin–orbit coupling on its heavy atoms can change the masses markedly.", "The remaining notes are on the crystal's structure and ground state.", "The gap in r²SCAN is typically 20 to 30% too narrow, by our tests."], "values": {"electron_mass_mₑ": 0.46, "electron_masses_by_direction_mₑ": {"in the ab plane": 0.31, "along c": 11}, "electron_density_of_states_mass_mₑ": 0.95, "effective_density_of_conduction_states_at_300_K_per_cm3": 2.3e+19, "conduction_bottom_at": "Γ", "distance_to_the_next_conduction_band_eV": 0.32, "hole_mass_mₑ": 1.7, "hole_masses_by_direction_mₑ": {"in the ab plane": 1.2, "along c": 49}, "hole_density_of_states_mass_mₑ": 3.7, "effective_density_of_valence_states_at_300_K_per_cm3": 1.8e+20, "valence_top_at": "Z", "distance_to_the_next_valence_band_eV": 0.05}, "structure": {"cell": {"a": 5.633, "c": 4.044}, "sites": [["K", "2c", 0.5, 0, 0], ["Ta", "1a", 0, 0, 0.4922], ["Nb", "1b", 0.5, 0.5, 0.4821], ["O", "1a", 0, 0, 0.0196], ["O", "1b", 0.5, 0.5, 0.0222], ["O", "4d", 0.2498, 0.2498, 0.5179]], "relaxed_in": "r²SCAN", "starting_structure": "a calculated one from the Alexandria database"}, "ground_state": {"method": "r²SCAN", "program": "dft", "energy_above_hull_meV_per_atom": 2, "magnetic_order": "none"}, "run_times": {"this_property": ["r²SCAN single point with band energies (10 atoms, 72 k-points, bands at 54 k-points): 12 s on 4 vCPUs (Intel Xeon).", "r²SCAN single point with band energies, 5 runs (10 atoms, 72 k-points): from 6 s (bands at 320 k-points) to 15 s (bands at 213 k-points) on 16 vCPUs, summing to 49 s.", "BoltzTraP2, band interpolation and Boltzmann transport (10 atoms, 6 bands, 686 irreducible k-points): 23 s on 4 vCPUs (Intel Xeon).", "Together these used 15 vCPU-minutes."]}}